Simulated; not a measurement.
{"formula": "LaY3Te4", "space_group": "Cmmm", "property": "optical response and colour of a metal", "method": {"name": "r²SCAN+rVV10", "program": "dft", "known_error": "In our tests on 21 metals, its reflectance near 633 nm missed the measured one by 4 percentage points in the median, but by 19 to 28 in copper, TiN and AuAl₂, and in an earlier test by 38 in VN."}, "notes": ["The spectrum is that of independent particles, without local fields or spin–orbit coupling. The free electrons' damping isn't calculated, but taken as 0.1 eV. The transitions between bands are smeared by 0.1 eV, and their lifetimes, which would smooth peaks and dips, are left out.", "A reflectance is a flat surface's at normal incidence, and the colour is that of its mirror reflection in daylight. They and ε are means over polarisations. The film is free-standing and has that mean ε, and the sunlight is AM1.5G. The sphere is far smaller than the wavelength, and a value for a range is a mean over photon energy. The dip is the lowest clear local minimum from 390 to 750 nm, and its place is only rough.", "r²SCAN+rVV10 misplaces the f levels of La, so the transitions from or to them are unreliable.", "The lowest plasmon is taken as the first energy at which ε₁ rises through zero with an ε₂ under 2, or under 5 if that zero is sharp. The strongest peak of energy loss can lie far higher. Over 8 eV ε₁ often grazes zero, so the plasmon can be many eV wide, and another zero could have counted. Its energy hasn't been tested against measurement."], "structure": {"cell": {"a": 8.824, "b": 12.443, "c": 4.387}, "sites": [["La", "2a", 0, 0, 0], ["Y", "2b", 0.5, 0, 0], ["Y", "4f", 0.25, 0.25, 0.5], ["Te", "4h", 0.2613, 0, 0.5], ["Te", "4i", 0, 0.2556, 0]], "relaxed_in": "r²SCAN+rVV10", "starting_structure": "a calculated one from the Alexandria database"}, "values": {"unscreened_plasma_energy_of_free_electrons_eV": 5.31, "least_unscreened_plasma_energy_over_polarisations_eV": 5.25, "polarisation_of_plasmon_and_onset": "none, as they are those of the mean ε", "lowest_plasmon_eV": 15.73, "interband_onset_eV": null, "reflectance_percent": {"450 nm": 10, "550 nm": 24, "633 nm": 42, "650 nm": 45}, "permittivity_at_633_nm": {"ε1": -1.9, "ε2": 3.4}, "dip_in_reflectance": {"wavelength_nm": 470, "reflectance_percent": 8}, "interband_ε2": {"0.5 eV": 5.8, "0.75 eV": 2.8, "1 eV": 2.2, "1.25 eV": 2.3, "1.5 eV": 2.6, "2 eV": 3.0, "3 eV": 1.5, "5 eV": 9.4}, "plasmonic_quality_−ε1/ε2_at_633_nm": 0.57, "colour_CIELAB": {"L*": 58, "a*": 17, "b*": 34, "C*": 38}, "sunlight_absorbed_by_an_opaque_piece_percent": 44, "daylight_through_a_10_nm_film_percent": 76, "width_of_hyperbolic_range_eV": 0.0, "absorption_of_a_small_sphere_in_water_um2_per_um3": {"400 to 700 nm": 27, "700 to 1350 nm": 18}, "mean_interband_ε2_from_800_to_2500_nm": 2.8}, "ground_state": {"method": "r²SCAN+rVV10", "program": "dft", "energy_above_hull_meV_per_atom": 33, "magnetic_order": "none"}, "notes_on_the_results": {"notes": ["The mean ε₁ first rises through zero at 2.29 eV, but with an ε₂ of 2.4 that is too damped to count as a plasmon. With such a loss a zero counts only if its width is under a fifth of its energy, and this one's width is 0.79 eV. The lowest zero that is sharp, or has little loss, is the plasmon at 15.73 eV.", "Up to 8 eV, the mean ε₂ of the transitions between bands has local peaks of 3.1 at 1.8 eV and 9.4 at 5.4 eV. It is already over 1 at 0.3 eV, the lowest energy that is looked at, so no onset is given. A clear window, in which it stays under 1 just above the plasmon, is looked for only where the plasmon lies under 5 eV.", "Between 0.5 and 5 eV, a small sphere of it in water absorbs with its most prominent peak at 1.77 eV, where its cross-section for each volume is 53 μm² per μm³ and ε is −3.2 + 3.3i. The sphere's plasmon needs ε₁ near −3.5 and a small ε₂.", "From 5.96 eV to 6.34 eV, ε₁ is negative for one polarisation and positive for another. But to count as hyperbolic it has to be larger in size than ε₂ in both, and no such range is 0.05 eV wide. Within that stretch it comes nearest at 6.01 eV, where ε is 0.46 + 8.1i along a, −0.63 + 9.5i along b and 0.15 + 7.9i along c."]}, "run_times": {"this_property": ["r²SCAN+rVV10 single point with independent-particle optics (8 atoms, 250 k-points, 149 bands, k·p interpolation between the k-points): 1.8 min on 4 vCPUs (AMD EPYC)."]}}